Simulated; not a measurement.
{"formula": "In4GeSb2Te", "space_group": "I-42m", "property": "lattice thermal conductivity", "of": {"temperature_K": 300}, "method": {"name": "the phonons' Boltzmann equation with three-phonon, four-phonon and isotope scattering, and wave-like tunnelling between branches, on forces from r²SCAN+rVV10", "program": "The DFT code, phono3py 4.13 and FourPhonon 1.3, with our own scripts for the force constants", "known_error": "In our test of r²SCAN near 300 K on 44 crystals that are bonded in three dimensions, it lay typically 13% above single crystals' measured values and 50% above polycrystals', and one in ten was off by a factor of 2."}, "notes": ["The crystal is taken as perfectly ordered, and any mixing of its elements on one kind of site, as in a solid solution, would usually lower the conductivity, and greatly if their masses differ widely.", "The conductivity is a mean over directions, for the perfect lattice as it is at 0 K, whether or not that survives to this temperature.", "The force constants were fitted to the forces in 140 randomly displaced supercells, without the long-range forces of Born charges, for which the crystal's gap in r²SCAN+rVV10 is too narrow.", "The strongest bonds set the cubic forces' share, which says little of a loosely held atom.", "The carriers' medians are weighted by the heat that each mode carries, and that of the free path needn't be the product of the other two. These medians follow whichever modes still carry the heat, so more scattering can raise them.", "Branches are counted from the lowest at each wavevector.", "The phonons' mesh has 1,210 wavevectors, and a listed mode's share of the heat is that of all its equivalent wavevectors together. The modes nearest Γ also stand for the longer waves that the mesh misses, so their shares, and those of the lowest frequencies, depend on the mesh. The four-phonon rates are sampled at random, so the lifetime and share of a mode that is scattered mostly that way can be far off.", "Tunnelling between branches is in the conductivity, and is left out of the shares of the heat and of the medians.", "The grains' walls are taken to scatter every phonon. The values by axis within one grain have the bulk crystal's tunnelling.", "Wavevectors q are in the reciprocal axes of the conventional cell.", "The values leave out spin–orbit coupling.", "The remaining notes are on the crystal's structure and ground state.", "Without spin–orbit coupling, a narrow gap in r²SCAN+rVV10 of a compound of Sb, Te, Hg or Tl can be too wide as well as too narrow.", "With spin–orbit coupling a gap in r²SCAN+rVV10 is usually too narrow, so it needn't be nearer the real one than the gap without."], "caution": "Some of these results are doubtful; see the notes after them.", "values": {"conductivity_W_per_m_K": 6.1, "conductivity_by_axis_W_per_m_K": {"a": 6.3, "b": 6.3, "c": 5.6}, "isotopically_pure_conductivity_W_per_m_K": 6.1, "conductivity_in_100_nm_grains_W_per_m_K": 2.9, "conductivity_by_axis_within_one_100_nm_grain_W_per_m_K": {"a": 3.0, "b": 3.0, "c": 2.6}, "frequency_below_which_heat_is_carried_in_100_nm_grains_cm-1": {"50%": 40, "90%": 90}, "percent_of_heat_by_the_lowest_three_branches_in_100_nm_grains": 50, "lattice_thermal_diffusivity_mm2_per_s": 5.1, "isochoric_heat_capacity_MJ_per_m3_K": 1.2, "heat_carriers": {"median_free_path_nm": 140, "median_speed_km_per_s": 1.8, "median_lifetime_ps": 75, "percent_of_heat_capacity_that_carries_half_the_heat": 1.1}, "frequency_below_which_heat_is_carried_cm-1": {"50%": 28, "90%": 67}, "percent_of_heat_by_frequency_cm-1": {"0 to 20": 29, "20 to 30": 23, "30 to 40": 20, "40 to 50": 7, "50 to 60": 8, "60 to 70": 4, "70 to 80": 2, "80 to 90": 2, "over 90": 5}, "percent_of_heat_by_branch": {"1": 29, "2": 23, "3": 20, "4": 3, "5": 2, "6": 4, "7 to 24": 18}, "modes_that_carry_the_most_heat": [{"branch": 3, "at": "q = (1/11, 0, 0)", "equivalent_wavevectors": 4, "frequency_cm-1": 16, "speed_km_per_s": 3.4, "lifetime_ps": 270, "percent_of_heat": 4.6}, {"branch": 3, "at": "q = (1/11, 0, 1/5)", "equivalent_wavevectors": 8, "frequency_cm-1": 26, "speed_km_per_s": 3.5, "lifetime_ps": 95, "percent_of_heat": 3.3}, {"branch": 3, "at": "q = (0, 0, 1/5)", "equivalent_wavevectors": 2, "frequency_cm-1": 18, "speed_km_per_s": 3.4, "lifetime_ps": 260, "percent_of_heat": 2.6}, {"branch": 1, "at": "q = (1/11, 0, 1/5)", "equivalent_wavevectors": 8, "frequency_cm-1": 11, "speed_km_per_s": 1.5, "lifetime_ps": 390, "percent_of_heat": 2.5}, {"branch": 1, "at": "q = (1/11, 0, 0)", "equivalent_wavevectors": 4, "frequency_cm-1": 10, "speed_km_per_s": 2.1, "lifetime_ps": 360, "percent_of_heat": 2.4}, {"branch": 2, "at": "q = (1/11, 0, 0)", "equivalent_wavevectors": 4, "frequency_cm-1": 10, "speed_km_per_s": 2.1, "lifetime_ps": 350, "percent_of_heat": 2.3}, {"branch": 3, "at": "q = (1/11, 1/11, 0)", "equivalent_wavevectors": 4, "frequency_cm-1": 25, "speed_km_per_s": 3.6, "lifetime_ps": 130, "percent_of_heat": 2.1}, {"branch": 3, "at": "q = (2/11, 0, 0)", "equivalent_wavevectors": 4, "frequency_cm-1": 32, "speed_km_per_s": 3.3, "lifetime_ps": 170, "percent_of_heat": 2.1}], "heat_capacity_weighted_anharmonic_linewidth_percent_of_frequency": 1.5, "cubic_forces_at_classical_thermal_displacements_percent_of_harmonic": 19, "four_phonon_percent_of_heat_carrying_phonons_scattering": 20, "tunnelling_percent_of_conductivity": 2}, "structure": {"cell": {"a": 6.442, "c": 12.903}, "sites": [["In", "8i", 0.2283, 0.2283, 0.1225], ["Ge", "2a", 0, 0, 0], ["Sb", "4d", 0, 0.5, 0.25], ["Te", "2b", 0, 0, 0.5]], "relaxed_in": "r²SCAN+rVV10", "starting_structure": "a calculated one from the Materials Project"}, "ground_state": {"method": "r²SCAN+rVV10", "program": "dft", "energy_above_hull_meV_per_atom": 6, "magnetic_order": "none"}, "notes_on_the_results": {"notes": ["The conductivity would be 30% higher without four-phonon scattering, and 1% lower in the relaxation-time approximation.", "Our own correction for the longest sound waves, which phono3py's mesh samples poorly, gives 12% of the conductivity.", "Tunnelling isn't calculated again for the mean values without four-phonon scattering, with one isotope of each element and in grains, but is held at 0.09 W/(m K).", "By the fitted force constants, the lowest optical mode at Γ is 38 cm⁻¹, moving the atoms mostly perpendicular to c, with 62% of its kinetic energy on In, 20% on Sb and 13% on Te; and the lowest mode of the waves that double the cell, at q = (1/2, 1/2, 0), is 28 cm⁻¹, moving the atoms mostly perpendicular to c, with 52% of its kinetic energy on In and 48% on Sb. Under 40 cm⁻¹ the fit can be off by tens of cm⁻¹, and can hide a weak instability.", "A separate calculation of its harmonic spectrum, by frozen waves, found no imaginary mode at its own wavevectors."]}, "run_times": {"this_property": ["Drawing of randomly displaced supercells: 1 s on 4 vCPUs (AMD EPYC).", "r²SCAN+rVV10 single point, 144 runs: from 11 s (32 atoms, 12 k-points) to 74 s (40 atoms, 60 k-points) on 16 vCPUs, summing to 59 min.", "phono3py and FourPhonon, phonon Boltzmann transport with three-phonon scattering and randomly sampled four-phonon processes, after a fit of force constants to given forces (8 atoms, 1,210 three-phonon q-points): 2.8 min on 16 vCPUs (Intel Xeon).", "Together these used 16 vCPU-hours."]}}